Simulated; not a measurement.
{"formula": "Ag3SbSe2S2", "space_group": "C2", "property": "point defect", "of": {"defect": "F on S's site"}, "method": {"name": "HSE06 supercell at one k-point, with the atoms held where r²SCAN+rVV10 left them after a search in PBEsol, and corrected for its size", "program": "VASP 6.6.1, with our DFT code for the band gap and the permittivities, our DFT code for the step to the valence-band top, and pydefect 0.10.1 for the correction", "known_error": "Twenty donors' levels were 0.13 eV from measured ones on average, but the eight deeper than 0.1 eV were 0.3 off and the worst 1.2. Any check of this hybrid's levels against measurement, here or in the notes, used r²SCAN's step from the supercell's highest filled level to the valence-band top. None was repeated with the hybrid's own step, which is used here. That step is calculated in our DFT code, and is taken to be the same in VASP."}, "notes": ["Charges from +1 to −1 were calculated, in a supercell of 48 atoms whose images lie 10.7 Å apart. There, at one mean-value k-point, away from Γ, VASP relaxed twelve defect structures with PBEsol, and then, with r²SCAN+rVV10, the best at each charge that the defect held. A relaxation stops, often at its first step in the second functional, once it is predicted to gain under 4 meV more in the first or 8 meV in the second, and that gain is counted. One that runs out of steps may have up to 50 meV left. The size correction (after Kumagai and Oba) uses a static permittivity of 10.7 to 14.6 by axis.", "Only the nearest neighbours are listed, so longer bonds may be left out.", "The remaining notes are on the crystal's structure and ground state.", "r²SCAN+rVV10 puts Cu's and Ag's filled d levels too high, so such a compound's gap is typically 0.6 to 1.1 eV too narrow, and can close."], "caution": "Some of these results are doubtful; see the notes after them.", "structure": {"cell": {"a": 12.639, "b": 5.698, "c": 6.149, "beta": 118.61}, "sites": [["Ag", "2a", 0, 0, 0], ["Ag", "4c", 0.2191, 0.3434, 0.2694], ["Sb", "2b", 0, 0.4438, 0.5], ["Se", "4c", 0.1435, 0.169, 0.8354], ["S", "4c", 0.1099, 0.6717, 0.3511]], "relaxed_in": "r²SCAN+rVV10", "starting_structure": "a calculated one from the Open Quantum Materials Database"}, "values": {"host_band_gap_eV": 1.08, "stable_charges": [1, -1], "transition_levels": [{"charges": "+1/-1", "above_valence_band_eV": 0.71, "below_conduction_band_eV": 0.37}]}, "ground_state": {"method": "r²SCAN+rVV10", "program": "our DFT code", "energy_above_hull_meV_per_atom": 42, "magnetic_order": "none"}, "notes_on_the_results": {"notes": ["VASP then ran HSE06 on three of the defect's structures and on the perfect cell, with the atoms held. Those are the states that were stable in r²SCAN or might become so, and the hybrid hasn't tested any other charge. The valence-band top is the perfect cell's highest level, moved by HSE06's own step from its k-point to the true top, and the gap of 1.1 eV is HSE06's by our DFT code. These values leave out spin–orbit coupling, which hardly changes the ground state's gap. The step from the perfect cell's highest filled level to the valence-band top is 0.35 eV, by two HSE06 runs in our DFT code on r²SCAN+rVV10's structures: the perfect supercell at its one k-point, and the crystal's own cell on a k-mesh. Having only one k-point shifts that level, usually downwards through the exact exchange, and counting the step from it cancels that error.", "As the Fermi level rises through the gap, the defect's charge goes from +1 to −1. (+1/−1) lies 0.71 eV above the valence-band top and 0.37 eV below the conduction-band bottom. It takes more than one electron at once (negative U), and there the charge 0 lies 0.31 eV higher.", "Counting from the valence-band top, the study from r²SCAN+rVV10's energies, in the same gap, has (+1/−1) at 0.58 eV. Not all of that study's levels are settled.", "At a charge of +1, it has 1 Sb at 1.95 Å, where S had 1 Sb at 2.38 Å and 3 Ag at 2.50 to 2.69 Å (of which 3 Ag are now 2.80 to 3.39 Å away), and lies 0.7 Å off the site, and one Ag atom has moved 0.7 Å away from the defect's site. At a charge of −1, it has 3 Ag at 2.29 to 2.39 Å, where S had 1 Sb at 2.38 Å and 3 Ag at 2.50 to 2.69 Å (of which 1 Sb is now 2.84 Å away), and lies 0.8 Å off the site.", "Not every starting structure settled in the search for a distortion that traps an electron at a charge of +1, so a lower state at a charge of 0 may have been missed.", "The remaining notes are on the crystal's structure and ground state.", "The crystal's relaxation moved far from the starting structure."]}, "run_times": {"this_property": ["Our DFT code, r²SCAN single point, 2 runs (8 atoms): 22 s (200 k-points) and 46 s (48 k-points) on 4 vCPUs.", "Our DFT code, r²SCAN single point with band energies (8 atoms, 120 k-points, bands at 172 k-points): 19 s on 16 vCPUs (AMD EPYC).", "Our DFT code, r²SCAN single point with band energies (8 atoms, 120 k-points, bands at 5 k-points): 25 s on 4 vCPUs (AMD EPYC).", "Our DFT code, HSE06 single point with band energies (8 atoms, 75 k-points, bands at 2 k-points): 96 s on 16 vCPUs (AMD EPYC).", "Our DFT code, r²SCAN single point with band energies (8 atoms, 5×5×5 k-mesh, bands at 4 k-points): 16 s on 4 vCPUs (AMD EPYC).", "Our DFT code, r²SCAN DFPT Γ-point phonons, permittivity and Born charges with their ground state (8 atoms, 200 k-points, further k-points of its own for the field's response): 2.3 min on 16 vCPUs (AMD EPYC).", "pydefect, finite-size charge corrections, 23 runs: 2 to 4 s each on 4 vCPUs (AMD EPYC), summing to 62 s.", "Our DFT code, HSE06 single point of the perfect supercell for the step to the valence-band top (48 atoms, 1 k-point): 20 s on 16 vCPUs (Intel Xeon).", "Our DFT code, HSE06 single point with band edges for the step to the valence-band top (8 atoms, 125 k-points): 15 s on 16 vCPUs (Intel Xeon).", "Its runs, timed or not, include those on the perfect crystal, and the semilocal search for the defect's structures."]}}